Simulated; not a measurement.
{"formula": "BiMg2O2(AsO4)", "space_group": "Cmcm", "property": "Bader charges", "method": {"name": "r²SCAN, with Bader's analysis of the density", "program": "our DFT code", "known_error": "In our tests on over 100 crystals, our DFT code's and VASP's mean charges of an element differed by 0.01 e in the median, and by about 0.3 e at most, in perchlorates, where our DFT code's match a calculation with all the electrons."}, "notes": ["Sites are numbered by element in the order of the structure's list, and are given only where an element's atoms differ by 0.05 e or more.", "A Bader charge is not an oxidation state: in a salt it's usually smaller, and in an alloy it also counts how the atoms share the space.", "Our own script averages the atoms' charges, and gives any maximum of the density on a bond between two like atoms of a non-metal or metalloid to those atoms.", "The values leave out spin–orbit coupling.", "The remaining notes are on the crystal's structure and ground state.", "With spin–orbit coupling a gap in r²SCAN is usually too narrow, so it needn't be nearer the real one than the gap without."], "values": {"mean_charges_e": {"Bi": 1.9, "Mg": 1.77, "As": 2.87, "O": -1.38}, "charges_of_unlike_sites_e": {"O1": -1.39, "O2": -1.41, "O3": -1.35}, "mean_basin_volumes_Å3": {"Bi": 21.1, "Mg": 4.9, "As": 7.4, "O": 15.4}}, "structure": {"cell": {"a": 7.894, "b": 12.277, "c": 5.399}, "sites": [["Bi", "4c", 0, 0.0931, 0.25], ["Mg", "8g", 0.1952, 0.4081, 0.25], ["As", "4c", 0, 0.6982, 0.25], ["O", "8e", 0.1695, 0, 0], ["O", "8f", 0, 0.3825, 0.0051], ["O", "8g", 0.1759, 0.7729, 0.25]], "relaxed_in": "r²SCAN", "starting_structure": "a calculated one from the Materials Project"}, "ground_state": {"method": "r²SCAN", "program": "our DFT code", "energy_above_hull_meV_per_atom": 12, "magnetic_order": "none"}, "notes_on_the_results": {"notes": ["The remaining notes are on the crystal's structure and ground state.", "Without spin–orbit coupling, a wide gap in r²SCAN of an oxide of Bi is typically within about 10% of the measured edge of absorption."]}, "run_times": {"this_property": ["Our DFT code, r²SCAN single point with Bader charges (20 atoms, 175 k-points): 17 s on 4 vCPUs (AMD EPYC)."]}}